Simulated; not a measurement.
{"kind": "a ferroelectric domain wall in a random alloy", "material": "Zn₀.₇₅₀Be₀.₂₅₀O", "phase": "wurtzite (P6₃mc), whose non-polar parent has flat hexagonal layers. That phase is assumed, and needn't be the stable one, nor switch in practice", "condition": "on its own relaxed lattice", "wall": "180° wall on (11-20), the armchair inversion boundary", "method": "Plane-wave PAW DFT at 0 K, with no applied field and no zero-point energy, in the DFT code, whose builds are named with the runs below. The main method is r²SCAN+rVV10, on whose forces the structures were relaxed. The periodic cell has 240 sites and two walls, and is 23 Å long. It holds one random arrangement (number 1), with the guests spread evenly over the planes, and its lattice is the single domain's, relaxed in the host's shape. The wall's energy is the mean of four walls, from two cells in which the domains have changed places, so that the alloy's local preference for either domain cancels. One wall was then put at four places, 1.5 Å apart, which climbing elastic bands join, with the wall held flat, so that all the rows of atoms in one plane reverse together. A wall that moves row by row meets lower barriers. The learned potential PET-MAD proposed starts and steps. It relaxed 6 shaken copies of each single domain, 11 of each place of the wall and several starting paths for each band, and DFT tried the lowest. A copy of a single domain in which a row had reversed wasn't counted, though in a rich alloy one can be lower. The values in r²SCAN, PBEsol, LDA and HSE06 are single points on the main method's structures, stretched as each one's lattice of the pure host is, which tend to agree better than separate relaxations would. In a rich alloy the pure host's stretch leaves the other methods under stress. The DFT code's energies are on a shifted 2×2×1 k-mesh, at a cutoff of 540 eV (510 in HSE06). Its search for lower electronic states was on for each of those points, which were closed shells, without spin.", "numerical_checks": "One arrangement in a small cell is only a sample. Along one series of AlScN the wall's energy strayed from a smooth trend by up to about 20%. Barriers hold only for the cell that is named, since in AlN eight lone defects' effects on one changed by 100% of their mean size, on average, in a cell of twice the area.", "series": ["The 180° wall on (11-20), the armchair inversion boundary, in ZnO alloyed with Be, in arrangement 1, changing the share of its Zn that is replaced", "The 180° wall on (11-20), the armchair inversion boundary, in ZnO with about 25% of its Zn replaced, in arrangement 1, changing the guests"], "lab_check": "No measured barrier or binding energy was found, nor any directly measured wall energy, so those are unchecked. The main method met five of six marks on walls' structure and gap, which were set beforehand. At GaN's (10-10) wall one domain's Ga layers lie 7.5 pm along c from the other's N layers, against a measured 8 ± 1 (7% less), and the wall expands by 4.7 pm, against 0 ± 4, which is the miss (1.7% of the planes' spacing; Labat et al., doi:10.1021/acsnano.5b03857). That plane is lower than (11-20), as is seen. The gap there is unchanged within 0.4%, where luminescence suggests a fall of 0.55% (arXiv:1607.04036). That met its mark only barely, so small changes of a gap shouldn't be trusted. In GaN with 31% Sc, the steps between facing columns are 2% larger for the metals, and 15% smaller for N, than those imaged in a film that its authors modelled at that share (arXiv:2312.08645).", "wall_energy_mJ_per_m2": {"r²SCAN+rVV10": 237, "r²SCAN": 209, "PBEsol": 212, "LDA": 253, "HSE06": 169}, "mean_barrier_of_the_three_steps_in_both_directions_mJ_per_m2": {"r²SCAN+rVV10": 178, "r²SCAN": 178, "PBEsol": 174, "LDA": 188, "HSE06": 184}, "agreement": "The methods agree on the sign of the wall's energy, and span 33% of the largest value. The methods agree on the sign of the mean barrier to one step of the wall, and span 7% of the largest value.", "frame": "The wall lies in the xy plane, with the domain A above it and B below, and a step moves it upwards, so that B grows. From the non-polar parent, A's cations are shifted against its anions towards +x, and B's towards −x, and at a 90° wall both towards +z as well. A row is a line of atoms along x.", "steps": [{"band": 1, "cations_in_the_rows_that_reverse": {"Zn": 6, "Be": 2}, "barrier_upwards_and_downwards_eV": {"r²SCAN+rVV10": [1.561, 1.087], "r²SCAN": [1.622, 1.091], "PBEsol": [1.494, 1.089], "LDA": [1.504, 1.161], "HSE06": [1.813, 1.121]}}, {"band": 2, "cations_in_the_rows_that_reverse": {"Zn": 6, "Be": 2}, "barrier_upwards_and_downwards_eV": {"r²SCAN+rVV10": [1.352, 1.297], "r²SCAN": [1.338, 1.272], "PBEsol": [1.332, 1.256], "LDA": [1.413, 1.351], "HSE06": [1.343, 1.249]}}, {"band": 3, "cations_in_the_rows_that_reverse": {"Zn": 6, "Be": 2}, "barrier_upwards_and_downwards_eV": {"r²SCAN+rVV10": [0.786, 1.05], "r²SCAN": [0.809, 1.044], "PBEsol": [0.8, 1.033], "LDA": [0.848, 1.109], "HSE06": [0.873, 1.068]}}], "in_r²SCAN+rVV10": {"lattice_Å": {"a": 3.085, "c": 5.0}, "shift_between_the_domains_as_a_share_of_the_pure_host's": 0.981, "wall's_area_in_the_cell_Å2": 106.9, "pure_host's_wall_energy_mJ_per_m2": 213, "bonds_and_charges": {"about": "An ion's neighbours are the counter-ions within 1.27 times the mean of its three shortest bonds.", "in_a_single_domain": {"Zn": {"ions_by_number_of_neighbours": {"4": 90}, "shortest_mean_longest_bond_Å": [1.918, 1.957, 2.026], "least_and_most_Bader_charge": [1.27, 1.31]}, "O": {"least_and_most_Bader_charge": [-1.62, -1.29]}, "Be": {"ions_by_number_of_neighbours": {"4": 30}, "shortest_mean_longest_bond_Å": [1.604, 1.702, 1.919], "least_and_most_Bader_charge": [1.76, 1.77]}}, "within_2.9_Å_of_the_walls": {"Zn": {"ions_by_number_of_neighbours": {"4": 48}, "shortest_mean_longest_bond_Å": [1.893, 1.954, 2.088], "least_and_most_Bader_charge": [1.27, 1.32]}, "O": {"least_and_most_Bader_charge": [-1.64, -1.29]}, "Be": {"ions_by_number_of_neighbours": {"3": 1, "4": 15}, "shortest_mean_longest_bond_Å": [1.555, 1.692, 1.946], "least_and_most_Bader_charge": [1.75, 1.77]}}}}, "gap_on_the_k-mesh,_which_misses_Γ,_in_a_single_domain_and_with_the_walls_eV": {"r²SCAN+rVV10": [2.54, 2.46], "HSE06": [3.79, 3.71]}, "structure_in_r²SCAN+rVV10": {"about": "The atoms within 2.9 Å of the plane where the domains were joined, in Å.", "cell": [[10.0, 0.0, 0.0], [0.0, 10.685, 0.0], [-0.121, 2.72, 23.303]], "atoms": ["Zn -0.445 4.326 -2.346", "Zn 2.234 6.216 -2.417", "O 0.272 6.125 -2.379", "O 2.888 4.404 -2.401", "Zn -0.434 9.589 -2.405", "Zn 2.149 0.598 -2.409", "O 0.197 0.727 -2.331", "O 2.897 9.453 -2.545", "Be 4.503 4.293 -2.484", "Zn 6.961 6.135 -2.413", "O 4.995 5.986 -2.528", "O 7.627 4.321 -2.270", "Be 4.561 9.548 -2.344", "Zn 6.912 0.650 -2.213", "O 4.956 0.538 -2.208", "O 7.627 9.518 -2.166", "Zn -0.512 1.612 -0.781", "Zn 2.268 3.405 -0.899", "O 0.241 3.356 -0.842", "O 2.848 1.581 -0.906", "Zn -0.547 7.030 -0.902", "Zn 2.165 8.837 -0.836", "O 0.192 8.769 -0.781", "O 2.806 7.042 -0.762", "Be 4.479 1.671 -0.958", "Zn 6.817 3.280 -0.833", "O 4.943 3.197 -1.305", "O 7.496 1.484 -0.576", "Zn 4.782 6.980 -0.827", "Be 6.983 8.798 -0.831", "O 5.293 8.884 -0.969", "O 7.403 7.233 -0.798", "Zn 0.047 9.669 0.905", "Zn 2.832 0.842 0.867", "O -0.664 0.752 0.954", "O 2.070 9.783 0.863", "Zn 0.218 4.342 0.809", "Zn 2.741 6.111 0.898", "O -0.482 6.119 0.809", "O 2.196 4.297 0.828", "Zn 5.302 9.888 0.752", "Be 7.697 0.666 0.844", "O 4.805 1.090 0.716", "O 7.307 9.646 0.840", "Be 5.361 4.495 1.156", "Zn 7.535 6.213 0.875", "O 4.785 5.939 0.972", "O 6.869 4.392 0.788", "Zn 0.034 7.091 2.392", "Zn 2.620 8.843 2.440", "O -0.538 8.945 2.620", "O 1.993 7.012 2.422", "Zn 0.224 1.642 2.384", "Zn 2.907 3.471 2.394", "O -0.451 3.448 2.387", "O 2.138 1.705 2.438", "Zn 5.320 7.122 2.484", "Be 7.764 8.856 2.400", "O 4.556 8.869 2.250", "O 7.287 7.220 2.540", "Be 5.349 1.715 2.140", "Zn 7.624 3.423 2.309", "O 4.879 3.425 2.230", "O 6.997 1.556 2.126"]}, "run_times": ["r²SCAN+rVV10 relaxation of the unit cell, with starts or steps proposed by the learned potential PET-MAD, and its Berry phases (4 atoms): 22 s on 8 vCPUs (AMD EPYC).", "r²SCAN+rVV10 relaxations and elastic bands of a clean wall in the DFT code, with starts or steps proposed by the learned potential PET-MAD (60 atoms): 844 s on 8 vCPUs (AMD EPYC).", "r²SCAN+rVV10 single points, with a search for lower electronic states (60 atoms): 84 s on 8 vCPUs (AMD EPYC).", "r²SCAN+rVV10 relaxations of the alloy's two single domains, in the DFT code, with starts or steps proposed by the learned potential PET-MAD (240 atoms): 454 s on 16 vCPUs (Intel Xeon).", "r²SCAN+rVV10 relaxations of the alloy with the wall at one place, in the DFT code, with starts or steps proposed by the learned potential PET-MAD, 5 runs (240 atoms): 252 to 584 s each on 16 vCPUs (AMD EPYC, Intel Xeon).", "r²SCAN+rVV10 elastic bands of one step of the wall, in the DFT code, with starts or steps proposed by the learned potential PET-MAD, 3 runs (240 atoms): 3,363 to 4,464 s each on 16 vCPUs (AMD EPYC, Intel Xeon).", "r²SCAN+rVV10 elastic band in the DFT code, repeated with more images, with starts or steps proposed by the learned potential PET-MAD (240 atoms): 3,080 s on 16 vCPUs (Intel Xeon).", "r²SCAN+rVV10 single points, with a search for lower electronic states (240 atoms): 2,646 s on 16 vCPUs (Intel Xeon).", "r²SCAN relaxation of the unit cell, with starts or steps proposed by the learned potential PET-MAD, and its Berry phases (4 atoms): 23 s on 8 vCPUs (AMD EPYC).", "r²SCAN single points, with a search for lower electronic states (240 atoms): 932 s on 16 vCPUs (Intel Xeon).", "PBEsol relaxation of the unit cell, with starts or steps proposed by the learned potential PET-MAD, and its Berry phases (4 atoms): 19 s on 8 vCPUs (AMD EPYC).", "PBEsol single points, with a search for lower electronic states (240 atoms): 452 s on 16 vCPUs (AMD EPYC).", "LDA relaxation of the unit cell, with starts or steps proposed by the learned potential PET-MAD, and its Berry phases (4 atoms): 22 s on 8 vCPUs (AMD EPYC).", "LDA single points, with a search for lower electronic states (240 atoms): 653 s on 16 vCPUs (Intel Xeon).", "HSE06 relaxation of the unit cell, with starts or steps proposed by the learned potential PET-MAD (4 atoms): 25 s on 8 vCPUs (AMD EPYC).", "HSE06 single points, with a search for lower electronic states (240 atoms): 220 s on one H100."]}